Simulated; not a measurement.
{"fragment": "CN", "formula": "CN", "covered_by": "CN*, 4 in the cell, or 3.9 a nm²", "face": "Ru(0001)", "about": "Part of a network of reactions for the thermal atomic layer deposition of Ru on itself. The slab was cut from the crystal at rev-vdW-DF2's lattice (a = 2.711, c = 4.276 Å), and is 6.4 Å thick, with its lowest 50% of atoms held. In rev-vdW-DF2's tests of this slab with Cl, CO and an adatom, a finer k-mesh than the energies' moved an energy of adsorption by up to 0.01 eV (0.5%), a wider cell (where the site was the same) by 0.01 eV (0.6%), and more held layers by 0.07 eV (3.3%), where the percentages are of those energies' mean size.", "method": "Plane-wave PAW DFT in our DFT code. rev-vdW-DF2 made the structures and vibrations, from starts that learned potentials proposed, and r²SCAN+rVV10, optB88-vdW and RPBE are single points on those structures. optB88-vdW is close kin to rev-vdW-DF2, so their agreement shows little. RPBE has no dispersion, so it binds large fragments too weakly, to the slab and to each other. A star marks what is adsorbed. Energies are electronic, with no zero-point energy unless they say so. PET-MAD ran with D3 dispersion. The slab is Ru64, with its lowest 32 atoms held, in a cell of 1.02 nm² by 22.5 Å, with a dipole correction. Its k-mesh is 2×2 shifted for structures and 3×3 shifted for energies, which are extrapolated from a Gaussian smearing of 0.2 eV. Each energy had a search for lower electronic states. rev-vdW-DF2's also tested for a magnet, and the other methods have spin only where it found one. In a bond or a structure the slab's atoms are marked (s) and the layer's (l), and z is from the slab's highest atom under the layer alone. Atoms count as bonded within 1.22 times the sum of their covalent radii plus 0.1 Å, and hollows of different stacking aren't told apart. Wavenumbers are with the slab held still, so by the reduced mass the stretch of a bond to one of its atoms is too low, by up to about half where that atom is much the lighter. The layer is held still too, so the stretch of a heavy atom's bond to one of its light atoms can be several times too low. The layer's copies are spectators, and whatever the equation names is added to them. Every structure has that same count, which stay whole on the slab but are arranged anew, and its energy is taken against the layer alone, as its own search arranged it, which needn't be the lowest way. What is added can squeeze the spectators into the rest of a small cell, which can cost more than on a wide face at this coverage. Only a metal atom that is added, bare or in a complex, may bond to spectators, and not if one of its ligands is their like. Any other bond to one counts as another species, and so as another step. Whether such a layer would form, or last at a process's temperature, isn't tested here.", "the_layer_alone_in_rev-vdW-DF2": {"copies_by_their_bonds": {"C to 3 Ru; N to 2 Ru": 4}}, "known_errors": ["Against 9 binding energies of H, O and small molecules on Ru, Rh and Ir, derived from measurements, the mean absolute error was 0.33 eV (29% of the mean size) in rev-vdW-DF2, 0.49 (43%) in r²SCAN+rVV10, 0.33 (29%) in optB88-vdW and 0.29 (25%) in RPBE. In rev-vdW-DF2, all of them were too strong. RPBE's error is mostly that of NH₃ and two alkanes, which it binds too weakly or not at all. In rev-vdW-DF2, 7 differences between them of over 0.2 eV (0.61 on average) were 25% off, and 100% had the right sign. So rev-vdW-DF2 missed our pass mark (0.2 eV and 25%, with differences under 50% off and 85% right in sign). Trends between faces are barely tested. No measured case had a halogen, a precursor or a large ligand, or was on Mo or a compound.", "That check is of clean faces. Among spectators only two values were checked, water's binding among O on Ru and CO's barrier to burning among O on Rh (with 0.44 of a layer, against the measured 0.5), and the mean absolute error was 0.18 eV (20% of the mean size) in rev-vdW-DF2, 0.33 (37%) in r²SCAN+rVV10, 0.18 (21%) in optB88-vdW and 0.27 (30%) in RPBE. These are too few for a pass.", "A lower arrangement may exist. A fragment that is no step's reactant has seldom had such a start.", "Of 161 random states and tops on covered faces, a search twice as long from another seed found one lower by over 0.1 eV for 29 (18%), by 1.12 eV at most, and only a higher one for 25. It found one for 1 of the 2 that had none.", "In 14 random cases with no spin in the narrower cells, VASP's r²SCAN+rVV10 gave the saddles' heights over their two ends within 0.008 eV of this program's on average (1.0% of their mean size), and 0.04 eV at worst."], "search": "The learned potential PET-MAD relaxed 56 starts, and then 32 changes to the lowest. Some were set aside, as it bonded to a spectator (2 starts). Another learned potential relaxed the lowest again. DFT relaxed 6 of the proposed structures.", "reaction": "CH4(g) + NH3(g) → CN* + 3.5 H2(g)", "its_energy_eV": {"covered": {"rev-vdW-DF2": 2.2, "r²SCAN+rVV10": 2.4, "optB88-vdW": 2.1, "RPBE": 2.83, "range": "0.73 eV, 31% of their mean size (0.30 eV without RPBE)", "signs": "agree"}, "clean": {"rev-vdW-DF2": 1.68, "r²SCAN+rVV10": 1.82, "optB88-vdW": 1.68, "RPBE": 2.3}}, "rise_from_the_clean_face_eV": {"rev-vdW-DF2": 0.52, "r²SCAN+rVV10": 0.59, "optB88-vdW": 0.43, "RPBE": 0.54, "range": "0.16 eV, 31% of their mean size (0.16 eV without RPBE)", "signs": "agree"}, "in_rev-vdW-DF2": {"bonded": "C to 2 Ru; N to 1 Ru", "bonded_on_the_clean_face": "C to 3 Ru; N to 2 Ru", "bonds_to_the_slab_Å": {"C1–Ru(s)": [2.0, 2.22], "N2–Ru(s)": [2.31]}, "own_bonds_Å": {"C1–N2": 1.2}, "bader_charge_e": -0.57, "bader_charges_e": {"C1": 0.55, "N2": -1.12}, "work_function_eV": {"the_layer_alone": 6.03, "with_it": 6.37}, "wavenumbers_cm-1": "92 201 262 329 444 1852", "to_the_nearest_spectators_Å": ["C1–C(l) 3.39", "C1–N(l) 3.40", "N2–C(l) 3.48"], "structure_Å": "C1 0.00 0.00 1.59; N2 0.51 -0.88 2.22; Ru(s) 0.76 -1.32 -0.03; Ru(s) -0.60 1.02 -0.03; C(l) -3.38 -0.29 1.43; N(l) -0.60 3.33 1.93; C(l) 0.47 -4.28 1.47"}, "run_times": ["a search for a fragment's layers with the learned potential PET-MAD (92 atoms): 2,597 s on 16 vCPUs (AMD EPYC).", "anneals by molecular dynamics, and relaxations with a learned potential, and not DFT, 2 runs (72 to 74 atoms): 76 to 87 s each on one shared H100.", "relaxations with a learned potential, and not DFT, 3 runs (72 to 74 atoms): 1 s each on one shared H100.", "rev-vdW-DF2 relaxation of a slab in our DFT code, 14 runs (72 to 74 atoms): 41 to 159 s each on 16 vCPUs (AMD EPYC, Intel Xeon).", "rev-vdW-DF2 single point on a slab in our DFT code, with a search for lower electronic states, 5 runs (72 to 74 atoms): 35 to 282 s each on 16 vCPUs (AMD EPYC, Intel Xeon).", "a search for a fragment's poses with the learned potential PET-MAD (66 atoms): 95 s on 16 vCPUs (AMD EPYC).", "a search for a fragment's poses among spectators with the learned potential PET-MAD (74 atoms): 210 s on 16 vCPUs (Intel Xeon).", "r²SCAN+rVV10 single point on a slab in our DFT code, with a search for lower electronic states, 2 runs (72 to 74 atoms): 113 to 234 s each on 16 vCPUs (AMD EPYC, Intel Xeon).", "optB88-vdW single point on a slab in our DFT code, with a search for lower electronic states, 2 runs (72 to 74 atoms): 60 to 98 s each on 16 vCPUs (AMD EPYC, Intel Xeon).", "RPBE single point on a slab in our DFT code, with a search for lower electronic states, 2 runs (72 to 74 atoms): 32 to 122 s each on 16 vCPUs (AMD EPYC, Intel Xeon).", "rev-vdW-DF2 force constants of an adsorbate by finite differences in our DFT code (74 atoms): 199 s on 16 vCPUs (AMD EPYC)."]}